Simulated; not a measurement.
{"formula": "PbSO4", "space_group": "Pnma", "property": "large polarons", "method": {"name": "r²SCAN, by Fröhlich's model and Feynman's solution of it, from the band masses, the Born charges and the vibrations at Γ", "program": "dft", "known_error": "In our tests on six simple semiconductors and halides, the electrons' coupling lay within 20% of the value that follows from measurements in five (listed by Devreese, arXiv:cond-mat/0004497) and was half of it in CuCl (whose measured phonon we took from memory), and holes, edges of d or f bands and compounds of Pb, Bi or Po weren't tested."}, "notes": ["Spin–orbit coupling is left out. Where an edge is made of the levels of Pb, other than s levels, it can change that carrier's mass severalfold, and the other values change with the mass.", "Masses are in electron masses, at the polar phonons' energy from each band edge, and α is the Fröhlich coupling. The model leaves out short-range forces, which can trap a carrier whatever its α.", "Here k is in the reciprocal vectors of the cell that is given.", "The remaining notes are on the crystal's structure and ground state.", "The gap in r²SCAN is typically 20 to 30% too narrow, by our tests.", "With spin–orbit coupling a gap in r²SCAN is usually too narrow, so it needn't be nearer the real one than the gap without."], "caution": "Some of these results are doubtful; see the notes after them.", "structure": {"cell": {"a": 14.189, "b": 5.238, "c": 4.716}, "sites": [["Pb", "4c", 0.1005, 0.25, 0.2044], ["S", "4c", 0.3651, 0.25, 0.1637], ["O", "4c", 0.27, 0.25, 0.2838], ["O", "4c", 0.3646, 0.25, 0.8505], ["O", "8d", 0.0817, 0.5188, 0.76]], "relaxed_in": "r²SCAN", "starting_structure": "a calculated one from the Materials Project"}, "values": {"electron_frohlich_coupling": null, "electron_polaron_binding_meV": null, "electron_polaron_mass_m_e": null, "hole_frohlich_coupling": null, "hole_polaron_binding_meV": null, "hole_polaron_mass_m_e": null, "mean_longitudinal_polar_phonon_meV": null}, "ground_state": {"method": "r²SCAN", "program": "dft", "energy_above_hull_meV_per_atom": 33, "magnetic_order": "none"}, "notes_on_the_results": {"notes": ["A vibration at Γ is too near zero to tell whether the crystal would distort. It lies at 29i cm⁻¹, and its kinetic energy is 99% O.", "ε∞ is 3.33. What follows is for the undistorted crystal, and leaves out any vibration that stays imaginary with the long wave's own field. By the others, 1/ε∞ − 1/ε₀, as a mean over directions, is 0.256. The longitudinal polar modes that screen most lie between 20 and 146 meV. One mean stands for them only roughly. Of all this, only ε∞ counts as a value.", "Electrons, at the zone-boundary point k = (0, 0, 0.5): the conductivity mass is 1.3, and α uses ⟨√m⟩² = 1.9, over 2 bands. Summed over the polar modes, α is 7.11, and with a mean phonon of 37 meV the length √(ħ/2mω) is 7.5 Å. The polaron is bound by 304 meV, and its mass is 18. The bands' mixing, which is left out, would make the polaron heavier. By direction and band, the masses run from about 0.81 to 17 or more, so one mass stands for them only roughly. The polaron's binding and mass are unsure, since so strongly coupled a carrier may well trap itself and hop, which a large polaron's model doesn't describe. Another valley at a point near k = (0, 0.45, 0), 0.07 eV further from the gap, is left out. None of these numbers for the electrons counts as a value, since the crystal may distort.", "Holes, at a point near k = (0, 0, 0.44): the conductivity mass is 2.0, and α uses ⟨√m⟩² = 3.0. Summed over the polar modes, α is 9.25, and with a mean phonon of 36 meV the length √(ħ/2mω) is 5.9 Å. The polaron is bound by 436 meV, and its mass is 270. With the band's anisotropy, the coupling is taken to add to the polaron's mass as α = 10.36 would in a round band. By direction and band, the masses run from about 1.5 to 8.6 or more, so one mass stands for them only roughly. The polaron's binding and mass are unsure, since so strongly coupled a carrier may well trap itself and hop, which a large polaron's model doesn't describe. None of these numbers for the holes counts as a value, since the crystal may distort, and since in r²SCAN another valley at a point near k = (0, 0.47, 0), or a flat stretch of the band, lies within 0.05 eV of their edge, and the model leaves that out.", "The remaining notes are on the crystal's structure and ground state.", "The crystal's relaxation moved far from the starting structure.", "The crystal lies 33 meV per atom above another structure of this formula, a measured one (COD 9015524) in space group Pnma too but with its atoms arranged differently."]}, "run_times": {"this_property": ["r²SCAN DFPT Γ-point phonons, permittivity and Born charges with their ground state (24 atoms, 32 k-points, further k-points of its own for the field's response): 55 s on 16 vCPUs (AMD EPYC).", "r²SCAN single point with band energies, 2 runs (24 atoms, 32 k-points): 11 s (bands at 56 k-points) and 30 s (bands at 106 k-points) on 16 vCPUs (Intel Xeon).", "r²SCAN single point with band energies, 4 runs (24 atoms, 32 k-points): from 13 s to 17 s (both of those: bands at 1 k-point) on 4 vCPUs (Intel Xeon), summing to 59 s.", "Together these used 30 vCPU-minutes."]}}